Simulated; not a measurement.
{"title": "Diffusion of Si through TiB₂, by Ti vacancies", "series": ["Guests in TiB₂, on the Ti site", "Si in conducting borides, oxides and phosphides, on a metal's site"], "method": "Plane-wave PAW DFT in our DFT code, in a neutral periodic cell of the ideal crystal, of fixed size, at 0 K, with no zero-point energy or spin–orbit coupling. The learned potentials PET-MAD-S 1.6 and PET-OMat-S 1.0 proposed starting structures, and give none of the values. r²SCAN relaxed them with quicker settings: a 2×2×2 k-mesh, a smearing of 0.2 eV, coarser grids, larger cores for a host's late metals, and plane waves that fade out around 390 eV. r²SCAN's energies are single points at those structures, on a 6×6×5 mesh (interpolated from a coarser one) with that cutoff at 390 eV and a search for lower electronic and magnetic states, and are extrapolated from a smearing of 0.1 eV to none. PBEsol, RPBE and optB86b-vdW gave single points on the coarse mesh, with spin only where r²SCAN has moments and with those structures stretched to each one's own lattice, and take r²SCAN's correction for the mesh. ", "search": "As the barrier was high, each potential led a search of its own. In the one that is kept, the potential found 42 forms and tried 319 paths between them. Over both, r²SCAN made 74 relaxations, screened the saddles that could matter by single points, and made 51 climbing-image elastic bands, from bent starts. No saddle's vibrations were calculated. The search allows one vacancy, within 5.5 Å of the guest, and at most one host atom on a wrong site, so it leaves out clusters of vacancies. This is diffusion through the perfect lattice, while in a real film grain boundaries are often much faster.", "definitions": "The migration barrier is the highest saddle of the lowest path found on which the guest can travel without end, over the defect's lowest form. The pair has to travel as a whole, so the vacancy must also get round the guest, or leave it and come back. A binding energy is positive where the two attract. The activation energies are the highest saddle over the lone guest on its site, with and without the cost of making the vacancy, and hold at low temperature while few guests are paired. But where a vacancy costs less than the binding energy, most guests on these sites are paired in equilibrium, so the one with equilibrium vacancies counts from the pair, and equals the migration barrier. Clusters aren't allowed for. A guest that prefers another sort of site has to pay that difference too. A removed host atom goes to a reservoir at either of two limits. Each is where the host meets that pure element (hexagonal close-packed Ti; α-rhombohedral B) or, if that comes first, where the other element's vacancies cost nothing. Each method has its own limits, which are named as in r²SCAN. These are outer bounds, which ignore antisites, the host's other compounds and any that the guest would form. A relaxation volume is by how much the defect would swell the crystal at a fixed shape (which the bulk modulus also assumes), and directions are on the conventional cell's three axes.", "known_errors": "Against measurements, the main method's activation energies with equilibrium vacancies, taken at a pure element's chemical potential or midway between the two and not at these records' narrower limits, were 51% off on average (2.25 eV, and at worst 101% too high, for Mo in MoSi₂) for 10 cases in TiC, ZrC, NbC, NiAl, MoSi₂, TiSi₂, CoSi₂ and TiN, and 9 were too high. That misses our mark for the values. The other functionals erred alike. The cell's size and the search's limits explain a part. The rest, which wasn't tested, is probably that real samples are off stoichiometry, and diffuse by clusters of defects or along boundaries. So diffusion in a real film may be many decades faster. The barrier wasn't checked apart from the other terms. In tests, a final mesh 1.6 times as dense moved 9 barriers by 0.01 eV on average (0.4% of their size, and 0.03 eV at most), and 21 vacancies' formation energies by 0.03 eV on average (1.4% of their size, and 0.13 eV at most). Cells of twice the size moved 14 barriers by 0.09 eV on average (3.0% of their size, and 0.39 eV at most), and 12 vacancies' formation energies by 0.07 eV on average (2.3% of their size, and 0.29 eV at most). VASP in our DFT code's place moved 7 barriers by 0.01 eV on average (0.3% of their size, and 0.02 eV at most), and 4 vacancies' formation energies by 0.01 eV on average (0.3% of their size, and 0.02 eV at most). The search can miss a lower path or form. Of 53 routes that a test searched again, twice as hard and with other potentials, 4 ended with a saddle or a resting form over 0.1 eV lower, and 2 with one that much higher, by up to 23% of the barrier. Binding energies are less sure in proportion. The denser mesh moved 7 of them by 0.03 eV on average (9% of their size, and 0.06 eV at most), and the larger cells moved 10 by 0.04 eV (10%, and 0.14 eV at most).", "doubts": ["Some of these results are doubtful; see the notes after them."], "host": {"name": "TiB₂", "structure": "AlB₂ type", "space_group": "P6/mmm (191)", "r²SCAN lattice constants, Å": [3.025, 3.025, 3.222], "r²SCAN bulk modulus, GPa": 263, "supercell": "192 sites, at least 12.1 Å from their images", "formation energy, eV per atom": {"r²SCAN": -1.12, "PBEsol": -1.13, "RPBE": -1.04, "optB86b-vdW": -1.1}, "r²SCAN mean Bader charges, e": {"Ti": 1.54, "B": -0.77}, "r²SCAN chemical potentials, in eV from the pure elements'": {"Ti-rich": {"Ti": 0.0, "B": -1.68}, "B-rich": {"Ti": -3.36, "B": 0.0}}}, "values": {"migration barrier, eV": {"r²SCAN": 4.85, "PBEsol": 5.0, "RPBE": 4.57, "optB86b-vdW": 4.79}, "vacancy's formation energy, eV": {"against pure Ti": {"r²SCAN": 5.19, "PBEsol": 5.6, "RPBE": 4.92, "optB86b-vdW": 5.27}, "Ti-rich": {"r²SCAN": 5.19, "PBEsol": 5.6, "RPBE": 4.92, "optB86b-vdW": 5.27}, "B-rich": {"r²SCAN": 1.82, "PBEsol": 2.21, "RPBE": 1.81, "optB86b-vdW": 1.98}}, "activation energy with equilibrium vacancies, eV": {"Ti-rich": {"r²SCAN": 9.28, "PBEsol": 10.03, "RPBE": 8.81, "optB86b-vdW": 9.37}, "B-rich": {"r²SCAN": 5.92, "PBEsol": 6.64, "RPBE": 5.7, "optB86b-vdW": 6.08}}, "binding energy of the lowest pair, eV": {"r²SCAN": 0.75, "PBEsol": 0.57, "RPBE": 0.68, "optB86b-vdW": 0.69}, "activation energy at a fixed concentration of vacancies, eV": {"r²SCAN": 4.1, "PBEsol": 4.43, "RPBE": 3.89, "optB86b-vdW": 4.1}, "r²SCAN binding energy of a pair 5.24 Å apart, partly with the quicker settings, eV": 0.08, "the path's highest hop that moves the guest": {"in which": "the guest moves 1.47 Å", "its top over the lowest pair, eV": {"r²SCAN": 0.13, "PBEsol": 0.31, "RPBE": 0.19, "optB86b-vdW": 0.19}}, "directions": "That barrier is for travel within the (0 0 1) plane or any equivalent. A vacancy that goes further than 5.5 Å from the guest wasn't tried, and might open more directions at that barrier.", "migration barrier in all three dimensions (an upper bound), eV": {"r²SCAN": 8.35, "PBEsol": 8.46, "RPBE": 7.92, "optB86b-vdW": 8.24}, "agreement": "r²SCAN, PBEsol, RPBE and optB86b-vdW put the migration barrier from 4.57 to 5.00 eV, a spread of 9% of r²SCAN's value."}, "rates": {"about": "Each is log₁₀ of a rate in s⁻¹, as ν exp(−E/kT) with that functional's energy. ν is 7.5 THz, the frequency in a sine-shaped well of the limiting hop's r²SCAN height, length and mass. That leaves out the entropy and the number of equivalent hops, which can add two or more decades, and an error of 0.1 eV is 0.75 decades at 400 °C.", "one pair's passages over the highest saddle": {"100 °C": {"r²SCAN": -52.6, "PBEsol": -54.6, "RPBE": -48.8, "optB86b-vdW": -51.9}, "400 °C": {"r²SCAN": -23.4, "PBEsol": -24.6, "RPBE": -21.3, "optB86b-vdW": -23.0}, "800 °C": {"r²SCAN": -9.9, "PBEsol": -10.6, "RPBE": -8.6, "optB86b-vdW": -9.6}}}, "the lowest form, in r²SCAN": {"form": "The guest lies off the sites, 0.78 Å from the nearest. Empty sites: Ti (0.8 Å from the guest), Ti (2.2 Å from the guest).", "guest's nearest atoms' distances, Å": {"B": [2.03, 2.03, 2.03, 2.03, 2.5, 2.5, 2.5, 2.5]}, "guest's Bader charge, e": 1.85, "guest's Bader volume, Å³": 8.1, "guest's moment, μB": 0.0, "relaxation volume, Å³": -0.9, "atoms around the guest (x y z from it, Å)": "B 0.76 0.88 1.66; B 0.76 0.88 -1.66; B 0.76 -0.88 1.66; B 0.76 -0.88 -1.66; B -0.79 1.72 -1.63; B -0.79 1.72 1.63; B -0.79 -1.72 1.63; B -0.79 -1.72 -1.63; Ti 0.74 2.57 0.00; Ti 0.74 -2.58 0.00; B -2.29 0.86 -1.62; B -2.29 0.86 1.62; B -2.29 -0.86 1.62; B -2.29 -0.86 -1.62; B 2.26 1.74 -1.61; B 2.26 1.74 1.61; B 2.26 -1.74 1.61; B 2.26 -1.74 -1.61; Ti -0.79 0.00 -3.25; Ti -0.79 0.00 3.25; Ti -2.28 2.59 0.00; Ti -2.28 -2.59 0.00"}, "the highest saddle, in r²SCAN": {"on a hop in which": "an atom of Ti moves 2.94 Å", "that atom's nearest atoms' distances, Å": {"B": [2.01, 2.01, 2.3, 2.3, 2.47, 2.47, 2.47, 2.47], "Si": [2.42]}, "guest's nearest atoms' distances, Å": {"B": [2.13, 2.13, 2.27, 2.27, 2.29, 2.29, 2.58, 2.58, 2.59, 2.59], "Ti": [2.42, 2.66, 2.67]}, "guest's Bader charge, e": 1.08, "guest's Bader volume, Å³": 9.3, "guest's moment, μB": 0.06, "relaxation volume, Å³": 4.7, "atoms around the guest (x y z from it, Å)": "B -1.15 -0.66 1.66; B -1.15 -0.66 -1.66; B 0.37 -1.51 1.66; B 0.37 -1.51 -1.66; B -1.13 1.09 1.66; B -1.13 1.09 -1.66; Ti 2.08 1.22 0.00; B 1.88 -0.59 1.66; B 1.88 -0.59 -1.66; B 0.42 1.95 1.66; B 0.42 1.95 -1.67; Ti -1.15 -2.40 0.00; Ti -2.66 0.22 0.00; B 1.89 1.10 2.00; B 1.89 1.10 -2.00; Ti 1.88 -2.32 0.00; Ti -1.08 2.80 0.00; Ti 0.34 0.21 3.31; Ti 0.34 0.21 -3.31; B -2.67 -1.53 1.62; B -2.67 -1.53 -1.62"}, "path": {"about": "Energies here are r²SCAN's with the quicker settings, over form A, which is the lowest with the final ones. These hops can be repeated without end, and each round advances the guest by 1.51 Å along [1 1 0] on average.", "forms": {"A": {"energy, eV": 0.0, "form": "The guest lies off the sites, 0.78 Å from the nearest. Empty sites: Ti (0.8 Å from the guest), Ti (2.2 Å from the guest)."}}, "hops": [{"from": "A", "to": "A", "in which": "an atom of Ti moves 2.94 Å", "top, eV": 4.77}, {"from": "A", "to": "A", "in which": "the guest moves 1.47 Å", "top, eV": 0.13}]}, "notes_on_the_results": {"doubts": ["A host atom's hop limits the path, and atoms can take wrong sites well under its top. Cycles with two host atoms on wrong sites weren't tried, so the barrier is an upper bound."]}, "run_times": ["r²SCAN relaxation of the perfect supercell, in our DFT code (192 atoms): 76 s on 16 vCPUs (AMD EPYC).", "r²SCAN single points at the full cutoff, on the fine mesh with a search for lower electronic states, and on the coarse mesh, in our DFT code, 3 runs (191 to 192 atoms): 647 to 831 s each on 16 vCPUs (AMD EPYC, Intel Xeon).", "single points in PBEsol, RPBE, optB86b-vdW, in our DFT code, 3 runs (191 to 192 atoms): 147 to 170 s each on 8 vCPUs (AMD EPYC).", "relaxations of a reference crystal or molecule in each functional, in our DFT code, 8 runs (2 to 36 atoms): 5 to 49 s each on 8 vCPUs (AMD EPYC).", "a search for forms and paths with the learned potential PET-OMat-S 1.0, which only proposes structures (191 atoms): 1,840 s on 8 vCPUs (Intel Xeon).", "a stretch of the search for the lowest path, which is many r²SCAN relaxations and elastic bands, in our DFT code, 5 runs (191 atoms): 13 to 3,652 s each on 16 vCPUs (AMD EPYC, Intel Xeon).", "a search for forms and paths with the learned potential PET-MAD-S 1.6, which only proposes structures (191 atoms): 6,611 s on 8 vCPUs (AMD EPYC).", "a stretch of the search for the lowest path, which is many r²SCAN relaxations and elastic bands, in our DFT code (191 atoms): 1,273 s on one H100.", "r²SCAN single points at the full cutoff, on the fine mesh with a search for lower electronic states, and on the coarse mesh, in our DFT code, 4 runs (191 atoms): 32 to 59 s each on one H100.", "single points in PBEsol, RPBE, optB86b-vdW, in our DFT code (191 atoms): 36 s on one H100.", "single points in HSE06, in our DFT code (191 atoms): 93 s on one H100.", "a search for single sites' forms with the learned potential PET-OMat-S 1.0, which only proposes structures, 2 runs (191 to 192 atoms): 164 to 612 s each on 4 vCPUs (AMD EPYC).", "r²SCAN relaxations of one site, in our DFT code, 2 runs (191 to 192 atoms): 74 to 115 s each on 8 vCPUs (AMD EPYC)."]}